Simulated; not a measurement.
{"material": "amorphous SiO₂/largely crystalline HfO₂ with an oxide layer of 50% Gd and 50% Y", "family": "dipole layers between amorphous silica and largely crystalline hafnia", "design": {"dopant": "Y", "codopant": "Gd", "share": 50}, "added_cations_1e14_per_cm2": {"Gd": 3.63, "Y": 3.63}, "method": "Learned potentials made this structure. NEP89 quenched the two films, and PET-MAD relaxed them, and then, with every mass set to 25 u, melted the middle of the stack at 5000 K, held it at 3200 K for 4.5 ps, cooled it to 1400 K in 9 ps and then to 100 K, and relaxed it. r²SCAN in VASP at 420 eV (PAW, Γ point, dipole correction) then relaxed it for up to 12 steps, towards 0.12 eV/Å. Atoms tagged 0 stayed where the potentials put them, and those tagged 2 moved as one body. A threshold shift is the vacuum step of a blank, which is the same stack with a layer of HfO₂, less this stack's. The learned potential is poor for open 4f shells, so it melted Y in place of Gd, and only the DFT relaxation tells the two apart. There Gd is trivalent, with its 4f electrons held in the core, so their levels are left out of the gap. Our DFT code has no PAW file of Eu, Gd or Yb with 4f in the core, so VASP calculated these cells. The undoped ones are our DFT code's.", "check_against_measurements": "This method missed its check: for six elements, differences between mean shifts were 0.32 V off, where 0.25 was allowed and predicting no change gives 0.44. That supports a large change's direction, and not its size. The other quantities are unchecked. Measured with Gd alone, in other stacks: about −0.35 V from a cap of unknown dose, though +0.11 V without the gate's silicon overlayer (Caraveo-Frescas et al., Applied Physics Letters, 2012). Measured with Y alone, in other stacks: −0.14 V for 0.1 nm of its oxide, and −0.22 V for 0.7 nm (Zheng et al., IEEE Transactions on Electron Devices, 2022).", "limits": "There is no silicon channel, gate metal or fixed charge, and the layer was put at the interface by hand. The potentials have no explicit long-range electrostatics. PET-MAD's energies favour large dipoles more than r²SCAN's do, so it probably exaggerates differences between layers. The slab's free faces can set its gap. The melt's height is fixed by an assumed volume for each oxide, which the added thickness mostly repeats.", "note": "This is one small glass. Its step scatters from glass to glass by 0.6 to 1.2 V, depending on the layer, so only the mean of many is a prediction. A state's shares are of its weight inside VASP's PAW spheres, and another division would give other shares.", "zero_of_the_shifts": "The blank only adds HfO₂ to HfO₂, which should shift nothing, yet its vacuum step lies 0.26 ± 0.05 V from that of the stack with no layer, for an unknown cause. So the zero of these shifts is unsure by about that much, and those from the blank were mostly more negative than the measured ones.", "threshold_shift_of_all_cells_V": {"mean": -0.5, "standard_error": 0.072, "cells": 128, "mean_from_the_stack_with_no_layer": -0.236}, "r2SCAN": {"vacuum_step_hafnia_less_silica_eV": -2.626, "slab_gap_eV": 3.296, "highest_filled_state_shares": {"O": 0.93, "Si": 0.0, "Hf": 0.03, "Y": 0.01, "Gd": 0.03}, "lowest_empty_state_shares": {"O": 0.14, "Si": 0.0, "Hf": 0.86, "Y": 0.0, "Gd": 0.0}, "threshold_shift_V": 0.982, "largest_force_left_eV_per_angstrom": 0.079, "dopants": {"Gd": {"effective_coordination_number": 5.4, "oxygen_bond_angstrom": 2.293, "share_of_its_oxygens_on_Si": 0.62, "share_of_its_oxygens_on_Hf": 0.29}, "Y": {"effective_coordination_number": 5.43, "oxygen_bond_angstrom": 2.271, "share_of_its_oxygens_on_Si": 0.37, "share_of_its_oxygens_on_Hf": 0.58}}, "Si_O_Si_bridges": 42, "oxygens_on_one_Si": 12, "O_O_bonds": 0}, "structure_from_the_learned_potentials": {"cell_angstrom": [10.5, 10.5, 30.0], "elements": "O O O O O O Si Si Si O O O Si O Si Si Si Si O O O O O Si O O O Si O O Si O O O Si O O O Si O O Si O O O O O Si Si O Si O O O O O Si O O Si O Si O Si Si Si O O Si O O O O Hf Hf O Hf Hf O O Hf O O O Hf O O O O O O O Hf O Hf O O O O O Hf Hf O O O Hf Hf Hf O Hf O Hf O O O Hf O Hf O O O O O Hf O O O O O Hf O O Hf O Hf O O O Hf O O Hf Hf O Y O O Gd O Gd O O Y O O Y O Gd O O Y Gd O O", "tags": "11001100000011010001100001110101101101101100000100001011100001010101011112222112122221212122212121222122211211112112121221211112221211111111221211111111111111111111", "positions_angstrom": [[0.38, 5.764, 12.573], [2.881, 4.688, 10.327], [2.245, 6.961, 6.265], [9.739, 0.756, 5.478], [0.18, 8.698, 12.78], [7.114, 10.204, 10.326], [4.377, 3.445, 7.046], [8.325, 4.834, 6.827], [2.793, 5.748, 7.193], [3.972, 4.904, 6.414], [1.731, 2.239, 9.117], [9.006, 8.667, 5.806], [3.399, 0.828, 11.695], [4.455, 8.946, 13.043], [6.05, 4.673, 9.055], [8.024, 0.254, 11.582], [5.438, 9.182, 6.883], [8.047, 7.608, 6.603], [8.058, 1.578, 7.249], [9.932, 6.652, 14.91], [3.695, 7.117, 11.207], [2.16, 9.079, 8.016], [0.265, 2.458, 7.055], [9.608, 6.411, 8.838], [4.755, 3.789, 8.607], [8.676, 4.233, 12.104], [4.174, 3.32, 14.459], [0.514, 9.846, 11.689], [3.973, 8.956, 6.207], [6.073, 3.583, 12.726], [6.451, 1.424, 7.127], [7.6, 1.815, 11.728], [7.497, 6.055, 14.909], [10.213, 9.863, 7.686], [10.079, 4.914, 11.524], [0.513, 3.723, 10.886], [1.187, 9.284, 5.608], [5.404, 5.903, 9.839], [5.241, 2.445, 13.63], [9.506, 5.06, 7.939], [9.479, 5.956, 10.37], [8.915, 5.595, 15.623], [5.422, 9.258, 8.526], [1.712, 4.614, 7.665], [3.032, 2.526, 6.933], [6.487, 8.022, 6.476], [5.645, 2.652, 6.415], [3.772, 6.035, 10.007], [9.346, 2.083, 6.389], [3.34, 6.514, 8.506], [2.411, 8.58, 6.48], [6.914, 4.845, 7.674], [7.552, 9.791, 12.782], [8.411, 7.38, 8.212], [0.688, 9.35, 10.162], [9.661, 0.281, 11.527], [2.013, 3.286, 10.43], [0.404, 7.352, 8.609], [8.251, 6.157, 5.89], [1.647, 2.975, 7.687], [6.047, 0.08, 6.323], [4.495, 7.393, 12.654], [5.942, 1.275, 8.66], [7.357, 3.4, 11.654], [10.173, 9.781, 6.064], [5.689, 10.466, 9.586], [8.738, 3.546, 5.905], [4.376, 0.21, 10.538], [0.667, 8.96, 8.629], [6.94, 3.87, 10.16], [3.621, 6.471, 13.724], [4.482, 1.143, 12.939], [5.197, 6.636, 16.535], [2.019, 4.429, 22.989], [9.016, 4.423, 22.995], [0.267, 0.288, 22.698], [0.272, 7.013, 24.091], [7.384, 8.135, 20.395], [5.504, 9.036, 20.692], [7.27, 5.538, 22.71], [8.859, 0.219, 18.924], [7.27, 0.289, 22.704], [5.521, 5.869, 24.522], [0.251, 3.009, 22.506], [3.768, 1.76, 24.09], [1.906, 6.965, 20.623], [2.017, 0.62, 24.508], [3.532, 3.823, 18.59], [5.516, 3.057, 24.475], [2.036, 9.478, 20.843], [2.027, 8.313, 24.454], [3.786, 8.262, 22.502], [0.263, 1.761, 24.09], [7.59, 3.909, 18.656], [3.777, 7.015, 24.09], [0.247, 9.793, 18.888], [9.022, 8.31, 24.468], [9.071, 6.961, 20.612], [2.023, 5.873, 24.514], [2.01, 3.059, 24.456], [5.522, 9.674, 22.986], [0.261, 8.2, 20.322], [9.018, 0.615, 24.515], [3.771, 0.289, 22.696], [5.527, 8.311, 24.465], [7.414, 2.847, 20.329], [5.496, 10.468, 18.494], [5.522, 4.424, 22.998], [3.445, 9.091, 18.604], [3.635, 2.819, 20.333], [0.278, 4.334, 18.87], [3.584, 7.874, 16.834], [5.513, 0.614, 24.513], [6.928, 1.046, 19.628], [7.022, 6.591, 19.159], [7.266, 1.761, 24.097], [2.465, 1.123, 17.246], [9.018, 9.674, 22.988], [2.896, 2.35, 11.397], [9.025, 5.867, 24.519], [3.776, 3.01, 22.509], [8.673, 1.025, 17.234], [3.774, 5.537, 22.705], [2.121, 0.215, 18.887], [4.08, 0.981, 19.624], [5.519, 3.737, 20.633], [9.302, 1.79, 20.119], [9.009, 3.058, 24.473], [7.264, 3.008, 22.512], [2.02, 9.678, 22.982], [8.96, 9.465, 20.828], [0.268, 5.535, 22.704], [3.618, 8.091, 20.432], [2.458, 8.42, 15.447], [0.277, 3.096, 20.419], [8.985, 4.243, 20.876], [2.093, 4.208, 20.861], [7.387, 9.225, 18.618], [1.988, 5.634, 19.03], [8.675, 6.167, 17.168], [0.266, 8.26, 22.505], [7.274, 7.014, 24.097], [9.066, 5.606, 19.069], [7.276, 8.259, 22.507], [7.06, 7.774, 16.832], [6.033, 6.853, 12.869], [4.064, 6.45, 19.442], [5.384, 5.373, 14.618], [0.256, 6.845, 18.802], [7.498, 2.642, 16.442], [2.004, 0.032, 12.016], [9.009, 4.009, 15.675], [5.52, 5.099, 18.399], [5.575, 1.467, 17.295], [6.315, 1.696, 14.595], [8.282, 7.684, 13.467], [5.294, 9.283, 16.77], [1.379, 7.185, 13.939], [7.522, 8.797, 15.089], [2.52, 6.214, 17.261], [3.909, 2.64, 16.632], [5.876, 9.976, 14.3], [1.74, 1.778, 20.109], [5.704, 4.042, 16.508]]}, "structure_after_r2SCAN": {"cell_angstrom": [10.5, 10.5, 30.0], "elements": "O O O O O O Si Si Si O O O Si O Si Si Si Si O O O O O Si O O O Si O O Si O O O Si O O O Si O O Si O O O O O Si Si O Si O O O O O Si O O Si O Si O Si Si Si O O Si O O O O Hf Hf O Hf Hf O O Hf O O O Hf O O O O O O O Hf O Hf O O O O O Hf Hf O O O Hf Hf Hf O Hf O Hf O O O Hf O Hf O O O O O Hf O O O O O Hf O O Hf O Hf O O O Hf O O Hf Hf O Y O O Gd O Gd O O Y O O Y O Gd O O Y Gd O O", "tags": "11001100000011010001100001110101101101101100000100001011100001010101011112222112122221212122212121222122211211112112121221211112221211111111221211111111111111111111", "positions_angstrom": [[0.361, 5.728, 12.59], [2.855, 4.705, 10.341], [2.245, 6.961, 6.265], [9.739, 0.756, 5.478], [0.082, 8.73, 12.745], [7.057, 10.22, 10.36], [4.377, 3.445, 7.046], [8.325, 4.834, 6.827], [2.793, 5.748, 7.193], [3.972, 4.904, 6.414], [1.731, 2.239, 9.117], [9.006, 8.667, 5.806], [3.342, 0.836, 11.664], [4.346, 9.047, 12.984], [6.05, 4.673, 9.055], [7.968, 0.293, 11.596], [5.438, 9.182, 6.883], [8.047, 7.608, 6.603], [8.058, 1.578, 7.249], [9.845, 6.709, 14.891], [3.665, 7.156, 11.175], [2.16, 9.079, 8.016], [0.265, 2.458, 7.055], [9.608, 6.411, 8.838], [4.755, 3.789, 8.607], [8.639, 4.253, 12.115], [4.064, 3.37, 14.386], [0.448, 9.883, 11.665], [3.973, 8.956, 6.207], [6.013, 3.64, 12.69], [6.451, 1.424, 7.127], [7.54, 1.844, 11.774], [7.408, 6.106, 14.894], [10.213, 9.863, 7.686], [10.048, 4.915, 11.519], [0.467, 3.731, 10.851], [1.187, 9.284, 5.608], [5.391, 5.883, 9.867], [5.151, 2.505, 13.57], [9.506, 5.06, 7.939], [9.469, 5.974, 10.377], [8.83, 5.66, 15.603], [5.422, 9.258, 8.526], [1.712, 4.614, 7.665], [3.032, 2.526, 6.933], [6.487, 8.022, 6.476], [5.645, 2.652, 6.415], [3.756, 6.042, 10.003], [9.346, 2.083, 6.389], [3.34, 6.514, 8.506], [2.411, 8.58, 6.48], [6.914, 4.845, 7.674], [7.504, 9.849, 12.813], [8.411, 7.38, 8.212], [0.639, 9.364, 10.157], [9.599, 0.317, 11.508], [1.978, 3.304, 10.421], [0.404, 7.352, 8.609], [8.251, 6.157, 5.89], [1.647, 2.975, 7.687], [6.047, 0.08, 6.323], [4.432, 7.493, 12.611], [5.942, 1.275, 8.66], [7.324, 3.428, 11.651], [10.173, 9.781, 6.064], [5.65, 10.474, 9.578], [8.738, 3.546, 5.905], [4.318, 0.233, 10.498], [0.667, 8.96, 8.629], [6.949, 3.862, 10.145], [3.569, 6.567, 13.69], [4.439, 1.185, 12.89], [5.07, 6.687, 16.514], [1.853, 4.46, 22.908], [8.85, 4.453, 22.914], [0.101, 0.318, 22.616], [0.106, 7.043, 24.009], [7.226, 8.186, 20.332], [5.347, 9.098, 20.637], [7.104, 5.569, 22.629], [8.707, 0.268, 18.893], [7.104, 0.32, 22.623], [5.355, 5.899, 24.44], [0.085, 3.04, 22.425], [3.602, 1.79, 24.009], [1.758, 7.039, 20.554], [1.851, 0.65, 24.426], [3.348, 3.889, 18.541], [5.35, 3.088, 24.393], [1.878, 9.532, 20.788], [1.861, 8.343, 24.372], [3.62, 8.292, 22.42], [0.097, 1.791, 24.008], [7.441, 3.967, 18.608], [3.611, 7.045, 24.008], [0.092, 9.857, 18.857], [8.856, 8.34, 24.386], [8.915, 7.032, 20.552], [1.857, 5.903, 24.432], [1.844, 3.09, 24.375], [5.356, 9.705, 22.904], [0.105, 8.256, 20.26], [8.852, 0.645, 24.434], [3.605, 0.32, 22.614], [5.361, 8.341, 24.384], [7.259, 2.902, 20.262], [5.346, 10.543, 18.46], [5.356, 4.454, 22.916], [3.286, 9.159, 18.556], [3.462, 2.872, 20.258], [0.122, 4.395, 18.823], [3.482, 7.952, 16.806], [5.347, 0.645, 24.431], [6.772, 1.109, 19.574], [6.876, 6.637, 19.121], [7.1, 1.791, 24.016], [2.319, 1.184, 17.219], [8.852, 9.704, 22.906], [2.843, 2.364, 11.399], [8.859, 5.898, 24.438], [3.61, 3.041, 22.427], [8.522, 1.054, 17.206], [3.608, 5.567, 22.624], [1.965, 0.273, 18.835], [3.915, 1.037, 19.588], [5.354, 3.778, 20.563], [9.138, 1.866, 20.042], [8.843, 3.088, 24.391], [7.098, 3.038, 22.43], [1.854, 9.709, 22.9], [8.797, 9.517, 20.778], [0.102, 5.566, 22.623], [3.462, 8.16, 20.363], [2.407, 8.529, 15.413], [0.118, 3.149, 20.351], [8.826, 4.299, 20.812], [1.922, 4.262, 20.804], [7.249, 9.278, 18.588], [1.835, 5.696, 18.982], [8.573, 6.232, 17.147], [0.1, 8.29, 22.423], [7.108, 7.045, 24.015], [8.916, 5.663, 19.035], [7.11, 8.289, 22.425], [6.937, 7.811, 16.814], [5.981, 6.993, 12.848], [3.92, 6.511, 19.419], [5.29, 5.427, 14.569], [0.101, 6.897, 18.776], [7.381, 2.716, 16.401], [1.937, 0.056, 12.005], [8.95, 4.077, 15.683], [5.353, 5.154, 18.364], [5.384, 1.52, 17.257], [6.204, 1.784, 14.583], [8.196, 7.754, 13.445], [5.175, 9.334, 16.767], [1.297, 7.243, 13.907], [7.421, 8.822, 15.091], [2.374, 6.323, 17.247], [3.731, 2.701, 16.546], [5.782, 10.04, 14.309], [1.573, 1.851, 20.021], [5.527, 4.09, 16.491]]}, "run_times": ["melt and quench of 2 cells with the learned potential PET-MAD, 64 runs (164 atoms): 1,919 to 4,267 s each on 4 vCPUs (AMD EPYC, Intel Xeon).", "r²SCAN relaxation in VASP, 128 runs (164 atoms): 941 to 3,904 s each on 16 vCPUs (AMD EPYC, Intel Xeon).", "HSE06 single point in VASP, 4 runs (164 atoms): 1,253 to 2,311 s each on 16 vCPUs (AMD EPYC, Intel Xeon)."]}